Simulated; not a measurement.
{"material": "amorphous SiO₂/largely crystalline HfO₂ with an oxide layer of 75% Tc and 25% Te", "family": "dipole layers between amorphous silica and largely crystalline hafnia", "design": {"dopant": "Te", "codopant": "Tc", "share": 75}, "added_cations_1e14_per_cm2": {"Tc": 5.44, "Te": 1.81}, "method": "Learned potentials made this structure. NEP89 quenched the two films, and PET-MAD relaxed them, and then, with every mass set to 25 u, melted the middle of the stack at 5000 K, held it at 3200 K for 4.5 ps, cooled it to 1400 K in 9 ps and then to 100 K, and relaxed it. r²SCAN at 500 eV (PAW, Γ point, dipole correction) then relaxed it for up to 12 steps, towards 0.12 eV/Å. Atoms tagged 0 stayed where the potentials put them, and those tagged 2 moved as one body. The undoped stacks' and crystalline oxides' values were calculated beforehand in the DFT code, with the same PAW files. A threshold shift is the vacuum step of a blank, which is the same stack with a layer of HfO₂, less this stack's. In trials with Tc alone, no chain of bonds joined the silica to the hafnia in 8 of 11 cells. The shift of such a cell is that of two separate faces with the oxide between them, and not of a bonded gate stack.", "check_against_measurements": "This method missed its check: for six elements, differences between mean shifts were 0.32 V off, where 0.25 was allowed and predicting no change gives 0.44. That supports a large change's direction, and not its size. The other quantities are unchecked. No measured shift was compared for Tc. No measured shift was compared for Te.", "limits": "There is no silicon channel, gate metal or fixed charge, and the layer was put at the interface by hand. The potentials have no explicit long-range electrostatics. PET-MAD's energies favour large dipoles more than r²SCAN's do, so it probably exaggerates differences between layers. The slab's free faces can set its gap. The melt's height is fixed by an assumed volume for each oxide, which the added thickness mostly repeats.", "note": "This is one small glass. Its step scatters from glass to glass by 0.6 to 1.2 V, depending on the layer, so only the mean of many is a prediction. A state's shares are as the DFT code divides it among the atoms, and another division would give other shares.", "zero_of_the_shifts": "The blank only adds HfO₂ to HfO₂, which should shift nothing, yet its vacuum step lies 0.26 ± 0.05 V from that of the stack with no layer, for an unknown cause. So the zero of these shifts is unsure by about that much, and those from the blank were mostly more negative than the measured ones.", "r2SCAN": {"vacuum_step_hafnia_less_silica_eV": -1.834, "slab_gap_eV": 1.19, "highest_filled_state_shares": {"Si": 0.03, "O": 0.96, "Hf": 0.0, "Tc": 0.0, "Te": 0.01}, "lowest_empty_state_shares": {"Si": 0.0, "O": 0.46, "Hf": 0.03, "Tc": 0.51, "Te": 0.01}, "threshold_shift_V": -0.188, "largest_force_left_eV_per_angstrom": 0.096, "dopants": {"Tc": {"effective_coordination_number": 3.95, "oxygen_bond_angstrom": 1.722, "share_of_its_oxygens_on_Si": 0.0, "share_of_its_oxygens_on_Hf": 0.44}, "Te": {"effective_coordination_number": 2.81, "oxygen_bond_angstrom": 1.87, "share_of_its_oxygens_on_Si": 0.5, "share_of_its_oxygens_on_Hf": 0.17}}, "Si_O_Si_bridges": 47, "oxygens_on_one_Si": 3, "O_O_bonds": 0}, "structure_from_the_learned_potentials": {"cell_angstrom": [10.5, 10.5, 32.0], "elements": "Si O Si O Si O Si Si O O O Si O Si O O O Si O O O O Si O Si O O O O Si O O O O O O Si Si Si Si Si O O O O O Si O O O O O O O O O Si O O O Si Si O O O Si O Si O O Si Si O O Hf Hf O O Hf O Hf O O O O Hf Hf O Hf O Hf O O Hf O O O O O Hf O Hf O O O O Hf O O O O Hf O O Hf O O Hf Hf O O Hf O Hf Hf O Hf O O O Hf O O O Hf O O O O O O Hf Hf O O O O O O O O O Tc Te O O O O Tc O Tc O O O Tc Te O O O O Tc O O O O Tc O", "tags": "010100001111110111111101100110010010111010000111100000100001010011010010121221122121122112221112211121211111221211112211122212121221221222121222111111111111111111111111111111111", "positions_angstrom": [[3.743, 9.258, 7.354], [5.032, 3.19, 11.013], [0.996, 9.025, 6.513], [2.612, 2.309, 10.5], [5.669, 6.847, 7.521], [3.729, 0.395, 7.568], [1.188, 6.043, 6.194], [9.689, 3.949, 5.962], [8.308, 9.167, 12.814], [2.012, 8.339, 12.841], [8.583, 3.981, 12.513], [8.743, 1.223, 9.432], [1.583, 7.12, 9.962], [1.816, 5.577, 10.421], [6.398, 7.084, 8.946], [7.629, 6.437, 13.045], [4.436, 9.872, 14.674], [7.298, 4.972, 12.365], [0.45, 4.762, 9.987], [8.854, 10.481, 10.485], [5.954, 4.305, 13.052], [4.216, 2.674, 20.991], [3.985, 4.706, 6.315], [8.898, 1.36, 12.681], [2.092, 2.338, 12.067], [5.349, 4.508, 5.389], [6.988, 3.467, 7.223], [9.046, 2.546, 10.35], [2.139, 0.872, 12.714], [10.188, 5.199, 8.628], [9.614, 4.097, 7.59], [0.196, 9.959, 12.447], [8.946, 6.193, 8.912], [3.477, 3.138, 6.553], [1.821, 5.758, 12.038], [4.702, 2.614, 8.635], [4.856, 3.155, 12.621], [8.555, 7.61, 12.361], [3.847, 3.233, 9.922], [4.295, 1.884, 7.251], [9.418, 2.724, 11.936], [2.595, 9.152, 6.205], [4.532, 5.652, 7.565], [8.241, 4.316, 5.257], [0.747, 9.041, 8.124], [3.125, 4.737, 9.876], [1.155, 6.976, 12.925], [8.113, 7.688, 10.807], [10.102, 7.167, 12.494], [8.18, 1.117, 6.219], [0.695, 7.567, 5.846], [9.844, 1.242, 8.228], [0.072, 10.287, 6.025], [0.232, 5.026, 5.376], [1.652, 9.719, 10.498], [2.716, 5.594, 5.79], [6.854, 4.629, 6.071], [5.634, 1.477, 6.438], [7.288, 1.22, 8.629], [5.278, 1.692, 13.228], [9.772, 1.103, 6.577], [9.209, 10.36, 12.103], [5.046, 8.304, 7.018], [3.22, 8.6, 8.748], [7.133, 5.273, 10.757], [7.636, 6.515, 9.821], [6.85, 6.189, 6.581], [1.74, 8.612, 9.359], [0.929, 5.877, 7.805], [10.278, 2.436, 5.778], [1.844, 9.838, 12.12], [7.044, 1.832, 7.133], [9.498, 2.87, 21.023], [3.049, 3.034, 24.73], [8.132, 10.113, 22.655], [1.8, 6.525, 26.317], [5.903, 4.78, 26.741], [1.58, 3.785, 21.433], [2.704, 10.13, 22.595], [0.653, 4.776, 26.743], [1.8, 3.028, 26.317], [6.064, 8.049, 19.344], [8.298, 3.027, 24.731], [1.958, 9.473, 15.592], [2.35, 7.516, 17.589], [9.712, 8.276, 25.213], [7.05, 3.028, 26.317], [9.552, 10.12, 20.991], [8.078, 2.966, 22.667], [0.656, 8.276, 26.737], [4.462, 8.28, 25.212], [5.577, 10.029, 24.927], [3.788, 9.814, 11.89], [8.069, 6.372, 22.671], [4.01, 5.329, 17.954], [0.655, 1.278, 26.74], [8.297, 6.531, 24.73], [6.401, 0.249, 18.336], [9.758, 10.186, 15.994], [5.42, 8.478, 21.269], [3.096, 4.781, 26.689], [3.014, 6.673, 22.602], [0.326, 6.524, 24.927], [5.965, 3.362, 18.251], [4.253, 1.159, 23.119], [1.685, 8.354, 23.016], [0.29, 8.125, 21.53], [6.728, 10.09, 21.142], [0.328, 3.028, 24.926], [3.047, 10.027, 24.729], [9.417, 8.41, 23.06], [9.713, 4.776, 25.214], [1.238, 6.299, 21.766], [7.054, 4.707, 22.5], [2.666, 8.726, 19.358], [4.155, 10.099, 20.985], [8.347, 1.281, 26.688], [1.799, 10.026, 26.314], [3.795, 8.673, 16.169], [3.82, 4.862, 23.028], [6.866, 1.341, 22.963], [9.713, 1.278, 25.213], [5.905, 1.278, 26.742], [7.049, 6.529, 26.316], [2.965, 2.949, 22.494], [3.097, 8.278, 26.687], [0.01, 4.826, 21.119], [3.097, 1.28, 26.682], [9.667, 4.532, 15.294], [8.344, 4.779, 26.685], [4.462, 4.779, 25.214], [6.906, 7.964, 22.492], [8.348, 8.279, 26.689], [8.297, 10.03, 24.731], [5.435, 1.216, 21.482], [5.576, 3.028, 24.928], [3.048, 6.528, 24.73], [5.906, 8.281, 26.74], [8.309, 8.899, 17.999], [0.324, 10.027, 24.927], [1.552, 5.176, 16.801], [4.465, 1.278, 25.211], [7.051, 10.028, 26.318], [5.576, 6.53, 24.926], [1.072, 9.995, 18.152], [9.161, 1.277, 18.838], [9.347, 1.228, 23.067], [4.11, 6.789, 15.546], [4.334, 3.93, 15.564], [1.749, 1.292, 22.639], [5.988, 8.613, 16.503], [0.547, 2.908, 12.188], [4.732, 5.332, 16.43], [5.188, 10.26, 13.008], [3.635, 7.455, 20.681], [9.563, 4.678, 23.021], [5.626, 5.297, 20.171], [10.038, 6.993, 17.116], [9.962, 1.259, 20.303], [3.93, 9.451, 17.969], [6.591, 4.014, 19.664], [0.376, 5.17, 19.1], [9.295, 6.612, 21.121], [6.917, 2.6, 20.8], [0.849, 6.448, 17.952], [0.932, 4.551, 15.026], [1.196, 6.408, 14.452], [3.217, 3.281, 12.861], [6.396, 5.515, 16.606], [1.176, 1.622, 16.309], [0.827, 10.479, 16.503], [4.304, 8.27, 23.05], [8.138, 4.632, 19.351], [1.63, 9.568, 20.861], [1.056, 1.466, 19.911], [6.65, 9.112, 18.044], [0.874, 7.619, 19.484]]}, "structure_after_r2SCAN": {"cell_angstrom": [10.5, 10.5, 32.0], "elements": "Si O Si O Si O Si Si O O O Si O Si O O O Si O O O O Si O Si O O O O Si O O O O O O Si Si Si Si Si O O O O O Si O O O O O O O O O Si O O O Si Si O O O Si O Si O O Si Si O O Hf Hf O O Hf O Hf O O O O Hf Hf O Hf O Hf O O Hf O O O O O Hf O Hf O O O O Hf O O O O Hf O O Hf O O Hf Hf O O Hf O Hf Hf O Hf O O O Hf O O O Hf O O O O O O Hf Hf O O O O O O O O O Tc Te O O O O Tc O Tc O O O Tc Te O O O O Tc O O O O Tc O", "tags": "010100001111110111111101100110010010111010000111100000100001010011010010121221122121122112221112211121211111221211112211122212121221221222121222111111111111111111111111111111111", "positions_angstrom": [[3.743, 9.258, 7.354], [5.025, 3.276, 10.98], [0.996, 9.025, 6.513], [2.615, 2.339, 10.488], [5.669, 6.847, 7.521], [3.729, 0.395, 7.568], [1.188, 6.043, 6.194], [9.689, 3.949, 5.962], [8.333, 9.188, 12.812], [2.013, 8.377, 12.863], [8.588, 3.999, 12.533], [8.741, 1.239, 9.429], [1.56, 7.147, 9.969], [1.805, 5.607, 10.416], [6.398, 7.084, 8.946], [7.648, 6.464, 13.048], [4.484, 10.146, 14.711], [7.312, 5.003, 12.369], [0.443, 4.781, 9.997], [8.863, 10.498, 10.481], [5.946, 4.364, 13.04], [4.242, 2.91, 20.988], [3.985, 4.706, 6.315], [8.906, 1.379, 12.678], [2.09, 2.374, 12.049], [5.349, 4.508, 5.389], [6.988, 3.467, 7.223], [9.038, 2.564, 10.349], [2.153, 0.916, 12.709], [10.188, 5.199, 8.628], [9.614, 4.097, 7.59], [0.216, 10.0, 12.436], [8.946, 6.193, 8.912], [3.477, 3.138, 6.553], [1.835, 5.788, 12.037], [4.702, 2.614, 8.635], [4.855, 3.222, 12.582], [8.576, 7.631, 12.36], [3.837, 3.272, 9.896], [4.295, 1.884, 7.251], [9.418, 2.746, 11.934], [2.595, 9.152, 6.205], [4.532, 5.652, 7.565], [8.241, 4.316, 5.257], [0.747, 9.041, 8.124], [3.105, 4.768, 9.848], [1.175, 7.003, 12.928], [8.139, 7.699, 10.805], [10.119, 7.183, 12.513], [8.18, 1.117, 6.219], [0.695, 7.567, 5.846], [9.844, 1.242, 8.228], [0.072, 10.287, 6.025], [0.232, 5.026, 5.376], [1.685, 9.749, 10.497], [2.716, 5.594, 5.79], [6.854, 4.629, 6.071], [5.634, 1.477, 6.438], [7.288, 1.22, 8.629], [5.302, 1.758, 13.153], [9.772, 1.103, 6.577], [9.226, 10.384, 12.094], [5.046, 8.304, 7.018], [3.22, 8.6, 8.748], [7.152, 5.293, 10.764], [7.645, 6.53, 9.82], [6.85, 6.189, 6.581], [1.741, 8.633, 9.363], [0.929, 5.877, 7.805], [10.278, 2.436, 5.778], [1.868, 9.871, 12.122], [7.044, 1.832, 7.133], [9.529, 3.155, 21.026], [3.106, 3.291, 24.741], [8.188, 10.368, 22.671], [1.857, 6.782, 26.327], [5.96, 5.037, 26.751], [1.602, 4.025, 21.485], [2.772, 10.378, 22.608], [0.711, 5.033, 26.753], [1.858, 3.285, 26.327], [6.213, 8.301, 19.361], [8.355, 3.284, 24.741], [2.009, 9.73, 15.636], [2.493, 7.772, 17.604], [9.769, 8.533, 25.223], [7.107, 3.285, 26.328], [9.592, 10.369, 20.991], [8.106, 3.241, 22.683], [0.713, 8.533, 26.747], [4.52, 8.537, 25.223], [5.634, 10.286, 24.937], [3.789, 9.83, 11.952], [8.141, 6.639, 22.683], [4.592, 5.925, 17.749], [0.712, 1.535, 26.75], [8.354, 6.788, 24.74], [6.52, 0.475, 18.347], [9.913, 10.754, 16.045], [5.487, 8.727, 21.263], [3.154, 5.038, 26.699], [3.087, 6.928, 22.604], [0.383, 6.781, 24.937], [6.048, 3.703, 18.221], [4.329, 1.409, 23.122], [1.751, 8.592, 23.032], [0.37, 8.375, 21.543], [6.782, 10.341, 21.173], [0.385, 3.285, 24.937], [3.104, 10.284, 24.739], [9.481, 8.667, 23.07], [9.77, 5.033, 25.224], [1.316, 6.55, 21.757], [7.111, 4.978, 22.519], [2.749, 9.021, 19.362], [4.213, 10.348, 20.974], [8.404, 1.538, 26.699], [1.856, 10.283, 26.324], [3.883, 8.937, 16.189], [3.88, 5.116, 23.042], [6.924, 1.614, 22.955], [9.77, 1.536, 25.223], [5.962, 1.535, 26.752], [7.106, 6.786, 26.326], [3.024, 3.205, 22.508], [3.154, 8.535, 26.698], [0.065, 5.093, 21.142], [3.154, 1.537, 26.692], [9.959, 4.486, 15.495], [8.401, 5.036, 26.696], [4.52, 5.036, 25.224], [6.96, 8.201, 22.491], [8.405, 8.536, 26.699], [8.354, 10.287, 24.742], [5.48, 1.475, 21.471], [5.634, 3.286, 24.938], [3.105, 6.786, 24.74], [5.963, 8.538, 26.75], [8.424, 9.119, 17.924], [0.381, 10.284, 24.937], [1.82, 5.411, 16.871], [4.522, 1.535, 25.221], [7.108, 10.286, 26.328], [5.633, 6.787, 24.936], [1.182, 10.31, 18.2], [9.273, 1.539, 18.875], [9.41, 1.486, 23.037], [4.228, 7.144, 15.295], [4.191, 4.284, 15.501], [1.82, 1.538, 22.673], [6.055, 8.814, 16.528], [0.546, 2.935, 12.179], [4.931, 5.686, 16.111], [5.203, 10.34, 13.004], [3.707, 7.722, 20.682], [9.62, 4.947, 23.035], [5.635, 5.534, 20.248], [10.239, 7.121, 17.047], [10.018, 1.528, 20.364], [4.028, 9.734, 17.989], [6.64, 4.316, 19.662], [0.454, 5.423, 19.106], [9.372, 6.878, 21.136], [6.952, 2.877, 20.776], [1.031, 6.64, 17.96], [1.182, 4.621, 15.106], [1.246, 6.438, 14.464], [3.218, 3.324, 12.836], [6.591, 5.622, 15.883], [1.545, 1.938, 16.403], [1.001, 10.844, 16.557], [4.374, 8.533, 23.055], [8.186, 4.963, 19.409], [1.681, 9.822, 20.882], [1.119, 1.727, 20.024], [6.772, 9.344, 18.037], [0.98, 7.858, 19.462]]}, "run_times": ["melt and quench of 2 cells with the learned potential PET-MAD, 64 runs (177 atoms): 2,347 to 5,969 s each on 4 vCPUs (AMD EPYC, Intel Xeon).", "r²SCAN relaxation, 125 runs (177 atoms): 145 to 1,381 s each on 16 vCPUs (AMD EPYC, Intel Xeon).", "HSE06 single point, 3 runs (177 atoms): 746 to 1,164 s each on 16 vCPUs (AMD EPYC)."]}